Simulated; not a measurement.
{"formula": "Li2GeO3", "space_group": "Cmc2_1", "property": "relaxed structure and ground state", "method": {"name": "r²SCAN+rVV10", "program": "dft", "in_general": "The crystal is relaxed with density functional theory in a plane-wave PAW code, using r²SCAN+rVV10, with spin. That is r²SCAN, a meta-GGA functional, with the nonlocal rVV10 term for dispersion forces. DFT starts from a learned potential's guess (PET-MAD or PET-OMat) where that lies near the starting structure, and from the starting structure too where the guess goes far. A few collinear magnetic orders are tried wherever a moment survives, and the relaxation keeps the starting symmetry unless such an order lowers it. All this is at 0 K, for perfectly ordered crystals, without zero-point energy, spin–orbit coupling or a Hubbard U."}, "values": {"volume_Å3_per_atom": 10.43, "density_g_per_cm3": 3.57, "formation_energy_eV_per_atom": -2.161, "cohesive_energy_eV_per_atom": 4.8, "band_gap_eV": 4.46, "least_direct_gap_eV": 4.55, "magnetic_order": "none"}, "structure": {"cell": {"a": 9.548, "b": 5.423, "c": 4.832}, "sites": [["Li", "8b", 0.1753, 0.1588, 0], ["Ge", "4a", 0, 0.3202, 0.4925], ["O", "4a", 0, 0.3641, 0.8649], ["O", "8b", 0.1537, 0.1806, 0.3976]], "relaxed_in": "r²SCAN+rVV10", "starting_structure": "a measured one from the Crystallography Open Database", "before_relaxation": {"space_group": "Cmc2_1", "cell": {"a": 9.634, "b": 5.481, "c": 4.843}, "sites": [["Li", "8b", 0.1758, 0.156, 0], ["Ge", "4a", 0, 0.3218, 0.4847], ["O", "4a", 0, 0.3685, 0.855], ["O", "8b", 0.1522, 0.1827, 0.3933]]}}, "measured": ["Measured at an unlisted temperature: a = 9.634 Å, b = 5.481 Å and c = 4.843 Å (Zeitschrift für Kristallographie 154, 77, 1981; COD 8103600). The relaxed volume is 2.2% smaller. In the measured cell, the relaxed fractional coordinates put every atom within 0.04 Å of its measured place."], "notes_on_the_results": {"notes": ["Relaxed Li₂GeO₃: space group Cmc2_1, 12 atoms in the primitive cell, 10.43 Å³ per atom, 3.57 g/cm³", "Neighbours: Li has 4 O (2 at 1.92, 1 at 1.94 and 1 at 2.11 Å) [LiO₄ tetrahedron, uneven bonds, angles 101 to 117°]. Ge has 4 O (2 at 1.71, 1 at 1.81 and 1 at 1.82 Å) [GeO₄ tetrahedron, angles 102 to 118°]. O1 has 2 Ge at 1.81 and 1.82 Å (117° apart) and 2 Li at 2.11 Å. O2 has 1 Ge at 1.71 Å and 3 Li (2 at 1.92 and 1 at 1.94 Å). The shortest Li–Li distance is 2.97 Å, Li–Ge 3.04 Å and Ge–Ge 3.10 Å.", "Formation energy: −2.161 eV per atom, from bcc Li (space group Im-3m), Ge (space group Fd-3m) and O₂ molecules.", "Magnetism: no moments survive from a start with parallel spins.", "Band gap (r²SCAN+rVV10): 4.46 eV, indirect, from a point near k = (0, 0, 0.48) to Γ. The least direct gap is 4.55 eV, at Γ. Here k is in the reciprocal axes of the conventional cell."]}, "run_times": {"this_calculation": ["r²SCAN+rVV10 single point, 2 runs (12 atoms): 25 s (300 k-points) and 34 s (96 k-points, spin-polarised) on 4 vCPUs (Intel Xeon).", "r²SCAN+rVV10 relaxation (12 atoms, 96 k-points, 5 steps): 32 s on 4 vCPUs (Intel Xeon Platinum 8488C).", "r²SCAN+rVV10 single point with band energies, 2 runs (12 atoms, 96 k-points): 7 s (bands at 17 k-points) and 40 s (bands at 101 k-points) on 4 vCPUs.", "Together these used 9.2 vCPU-minutes."]}}